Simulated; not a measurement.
{"formula": "LaNiAuGa2", "space_group": "P4/nmm", "property": "Bader charges", "method": {"name": "r²SCAN, with Bader's analysis of the density", "program": "our DFT code", "known_error": "In our tests on over 100 crystals, our DFT code's and VASP's mean charges of an element differed by 0.01 e in the median, and by about 0.3 e at most, in perchlorates, where our DFT code's match a calculation with all the electrons."}, "notes": ["Sites are numbered by element in the order of the structure's list, and are given only where an element's atoms differ by 0.05 e or more.", "A Bader charge is not an oxidation state: in a salt it's usually smaller, and in an alloy it also counts how the atoms share the space.", "Our own script averages the atoms' charges, and gives any maximum of the density on a bond between two like atoms of a non-metal or metalloid to those atoms.", "Electrons between the atoms, as in an electride, count as an atom's unless the density has a maximum there.", "The values leave out spin–orbit coupling."], "structure": {"origin_choice": 2, "cell": {"a": 4.326, "c": 10.142}, "sites": [["La", "2c", 0.25, 0.25, 0.2628], ["Ni", "2c", 0.25, 0.25, 0.6159], ["Au", "2a", 0.75, 0.25, 0], ["Ga", "2b", 0.75, 0.25, 0.5], ["Ga", "2c", 0.25, 0.25, 0.8478]], "relaxed_in": "r²SCAN", "starting_structure": "a calculated one from the Open Quantum Materials Database"}, "values": {"mean_charges_e": {"La": 1.56, "Ni": -0.72, "Au": -0.83, "Ga": -0.01}, "charges_of_unlike_sites_e": {"Ga1": -0.13, "Ga2": 0.12}, "mean_basin_volumes_Å3": {"La": 21.6, "Ni": 16.9, "Au": 23.1, "Ga": 16.7}}, "ground_state": {"method": "r²SCAN", "program": "our DFT code", "energy_above_hull_meV_per_atom": 43, "magnetic_order": "none"}, "run_times": {"this_property": ["Our DFT code, r²SCAN single point with Bader charges (10 atoms, 486 k-points): 39 s on 4 vCPUs (AMD EPYC)."]}}